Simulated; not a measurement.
{"material": "amorphous Ge₂₄As₂₀Te₅₆", "nominal_atomic_percent": {"As": 20.0, "Ge": 24.0, "Te": 56.0}, "how_its_cells_were_made": "A learned potential (a NEP) cooled 6 melts of about 100 atoms (starting temperature 1200 K) at 0.7 K/ps, under 0.3 GPa, and another, PET-MAD, annealed them. VASP, in r²SCAN+rVV10 without spin, then relaxed each glass's atoms and volume at 0 K. The melts were cooled under a load, which was chosen to bring six trial glasses near their measured densities. So fast a quench leaves more disorder than a real glass has, and the composition may really crystallise or unmix.", "cell": "Number 1 of 6. One cell's values scatter about the glass's.", "atoms_in_the_cell": {"As": 20, "Ge": 24, "Te": 56}, "structure": {"method": "A learned potential's quench, last relaxed in r²SCAN+rVV10 by our DFT code.", "cubic_cell_side_angstrom": 14.911, "positions_angstrom": {"As": [[10.66, 11.23, 2.78], [14.15, 11.82, 4.57], [0.75, 9.94, 1.75], [4.9, 11.02, 5.49], [0.45, 14.02, 11.21], [5.37, 13.25, 6.38], [11.2, 12.34, 13.66], [13.27, 11.17, 12.79], [2.83, 6.97, 0.03], [6.01, 8.11, 1.84], [3.21, 5.4, 13.08], [0.91, 8.08, 13.69], [6.36, 11.82, 9.93], [1.09, 10.24, 4.16], [1.24, 5.93, 1.67], [11.82, 14.58, 12.77], [7.68, 9.54, 3.1], [12.91, 10.12, 5.85], [2.76, 5.56, 3.64], [7.33, 12.89, 7.92]], "Ge": [[4.81, 13.58, 10.61], [6.78, 13.6, 4.37], [11.03, 1.14, 14.6], [13.67, 12.26, 10.6], [13.79, 8.33, 10.12], [10.24, 10.04, 8.98], [12.29, 0.46, 8.66], [9.97, 3.82, 9.28], [11.64, 4.19, 2.18], [4.13, 7.8, 6.58], [3.02, 11.81, 4.05], [7.81, 0.18, 1.41], [2.58, 1.15, 8.65], [2.57, 8.87, 10.42], [12.02, 9.37, 3.69], [13.08, 7.18, 7.97], [12.14, 12.32, 1.09], [8.72, 10.13, 12.57], [12.21, 3.58, 6.16], [6.65, 11.78, 2.61], [6.53, 9.07, 9.06], [4.32, 5.47, 9.33], [4.45, 2.28, 11.94], [9.62, 0.51, 3.02]], "Te": [[4.52, 13.31, 13.17], [5.14, 1.62, 7.51], [3.8, 2.67, 5.22], [2.93, 0.67, 13.37], [1.52, 3.35, 1.3], [0.03, 10.47, 9.15], [6.16, 0.96, 10.48], [7.2, 7.52, 14.46], [5.0, 7.51, 10.97], [1.37, 2.18, 6.47], [0.83, 6.83, 11.26], [8.75, 8.34, 10.48], [9.37, 9.6, 1.11], [12.04, 8.98, 11.95], [2.18, 14.21, 4.69], [4.71, 4.57, 2.09], [14.63, 8.13, 6.08], [9.69, 4.08, 6.68], [14.28, 0.03, 13.51], [11.81, 12.83, 8.84], [2.81, 13.12, 9.02], [3.59, 8.0, 4.03], [11.77, 4.97, 10.81], [9.75, 4.61, 12.76], [9.23, 14.12, 5.19], [0.46, 13.05, 6.52], [8.4, 10.66, 7.02], [7.92, 12.69, 0.51], [6.18, 4.43, 7.69], [5.85, 0.77, 3.04], [8.47, 12.47, 11.28], [5.48, 4.1, 13.51], [14.79, 12.29, 0.94], [13.55, 4.19, 3.99], [13.52, 8.4, 1.78], [2.77, 3.51, 10.31], [6.71, 7.21, 7.01], [4.18, 11.61, 1.72], [13.65, 4.61, 8.14], [8.47, 1.73, 14.34], [3.63, 10.14, 7.61], [10.54, 7.28, 4.28], [7.84, 4.48, 10.65], [6.12, 9.74, 13.21], [9.53, 3.11, 3.24], [12.49, 3.3, 14.75], [10.66, 6.52, 1.52], [1.27, 3.59, 13.47], [10.08, 1.26, 9.74], [6.85, 5.97, 3.08], [12.69, 1.02, 6.15], [11.99, 14.89, 1.94], [10.6, 7.73, 7.46], [14.62, 1.17, 9.77], [2.22, 10.16, 12.84], [2.42, 6.22, 7.7]]}}, "density": {"method": "The volume that VASP's r²SCAN+rVV10 gave after the learned potential's quench.", "known_error": "It was about 4% under the measured density in 32 chalcogenide glasses and films.", "g_per_cm3": 5.2}, "thermal_conductivity": {"method": "Calculated by the harmonic theory of Allen and Feldman, in r²SCAN+rVV10 without spin, by our plane-wave PAW DFT code. That relaxed the cell's atoms again at its volume, to 0.003 eV/Å, and found its force constants by perturbation theory, at 300 eV and Γ. They were interpolated to 4×4×4 wavevectors, with the long-ranged forces of the Born charges. A mode's diffusivity sums its couplings to the others by the heat flux, and we gave that sum's delta function a Gaussian's standard deviation of 0.32 meV, which is four spacings of the lower half of the modes. The modes have Bose–Einstein statistics, and the structure is frozen at every temperature. Anharmonicity, the long free paths of sound waves, any electrons' heat and a film's interfaces are left out.", "known_error": "It usually reads low, and it failed its check on changes. For about 35 chalcogenide glasses and films at room temperature, it gave a median of about 0.75 of the measured value, and 0.6 to 1.15 for eight in ten. Most bulk selenides read about 0.7, as did Ge₂Sb₂Te₅, the best-measured film, while one laboratory's films and two Te-rich glasses mostly read high. It followed the changes among bulk Ge–Ga–Se glasses, but among like tellurides it did worse than assuming none. Other temperatures are unchecked, and many such glasses soften or crystallise below 600 K.", "at_300_k_w_per_m_k": 0.121, "along_x_y_and_z_at_300_k_w_per_m_k": [0.11, 0.131, 0.123], "by_temperature_w_per_m_k": {"100 K": 0.113, "150 K": 0.118, "200 K": 0.12, "250 K": 0.121, "300 K": 0.121, "400 K": 0.122, "500 K": 0.122, "600 K": 0.122}}, "dielectric_response": {"method": "Perturbation theory in r²SCAN+rVV10 by our DFT code, on one shifted k-point, with the ions' part from the harmonic modes at Γ. One soft mode can dominate that part in a cell.", "known_error": "These weren't checked against measurements, and defect levels in a quenched cell's gap can inflate them. In 99 chalcogenide cells the electronic constant was a median 6% above that of a method in VASP, and the static one 9%. In this cell, the program warned that the k-points may be too few for this response.", "electronic_dielectric_constant": 15.4, "static_dielectric_constant": 23.5, "mean_born_charges_e": {"As": 0.22, "Ge": 1.92, "Te": -0.9}}, "run_times": ["r²SCAN+rVV10 relaxation, perturbation theory with a field and Allen–Feldman sums in our DFT code (100 atoms): 3,027 s on 16 vCPUs (AMD EPYC)."]}